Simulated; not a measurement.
{"formula": "Ca3Pd5Zn2", "space_group": "P4/mbm", "property": "Bader charges", "method": {"name": "r²SCAN, with Bader's analysis of the density", "program": "our DFT code", "known_error": "In our tests on over 100 crystals, our DFT code's and VASP's mean charges of an element differed by 0.01 e in the median, and by about 0.3 e at most, in perchlorates, where our DFT code's match a calculation with all the electrons."}, "notes": ["Sites are numbered by element in the order of the structure's list, and are given only where an element's atoms differ by 0.05 e or more.", "A Bader charge is not an oxidation state: in a salt it's usually smaller, and in an alloy it also counts how the atoms share the space.", "Our own script averages the atoms' charges, and gives any maximum of the density on a bond between two like atoms of a non-metal or metalloid to those atoms.", "Electrons between the atoms, as in an electride, count as an atom's unless the density has a maximum there."], "values": {"mean_charges_e": {"Ca": 1.38, "Pd": -0.9, "Zn": 0.17}, "charges_of_unlike_sites_e": {"Ca1": 1.33, "Ca2": 1.4, "Pd1": -0.71, "Pd2": -0.94}, "mean_basin_volumes_Å3": {"Ca": 13.5, "Pd": 24.4, "Zn": 13.5}}, "structure": {"cell": {"a": 9.986, "c": 3.796}, "sites": [["Ca", "2a", 0, 0, 0], ["Ca", "4g", 0.176, 0.676, 0], ["Pd", "2c", 0, 0.5, 0.5], ["Pd", "8j", 0.0712, 0.2176, 0.5], ["Zn", "4g", 0.3811, 0.8811, 0]], "relaxed_in": "r²SCAN", "starting_structure": "a calculated one from the Alexandria database"}, "ground_state": {"method": "r²SCAN", "program": "our DFT code", "energy_above_hull_meV_per_atom": 81, "magnetic_order": "none"}, "run_times": {"this_property": ["Our DFT code, r²SCAN single point with Bader charges (20 atoms, 252 k-points): 29 s on 16 vCPUs (Intel Xeon)."]}}